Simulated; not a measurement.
{"formula": "Bi5Nb2O12", "space_group": "C2/m", "property": "relaxed structure and formation energy", "method": {"name": "r²SCAN", "program": "dft", "known_error": "On oxides and halides in our tests, it missed measured formation enthalpies by 0.07 eV per atom and volumes by 1% on average. Its competing phases and elements may have used one too. Put on one zero, their energies agreed within 0.13 meV per atom in nine of ten, but about one magnetic run in fifty ended in another state."}, "notes": ["A learned potential took the relaxation's first steps, and DFT finished it. No distortion of lower symmetry was looked for, except any that an order of spins or orbitals brings, so the crystal may be unstable against one.", "The values with spin–orbit coupling rest on a further run, with no atom moved and the spins started along c. All the others leave it out. In our tests on four compounds of Pb, formation energies lay 0.12 eV per atom below measured enthalpies on average without the coupling, and 0.03 below with it.", "The hull is built from a list of measured and predicted phases of these elements, in the same method. Most of those were relaxed by a learned potential and then loosely by DFT, which in a few left the potential's cell as it was.", "In our tests the cohesive energies of 22 transition metals missed by 0.4 eV per atom on average, and a compound carries its elements' errors in proportion.", "Without spin–orbit coupling, which lowers free atoms of Tl, Pb, Bi and Po, the cohesive energy is too high.", "A label such as Bi1 counts that element's sites, in the structure's order.", "The formation energy is relative to rhombohedral Bi, bcc Nb and O₂ molecules.", "Our list of phases has no other structure of this formula, so none was compared.", "Its gap is called direct or indirect in the zone of the magnetic cell, which is twice as large as the crystal's primitive cell and folds its bands.", "With spin–orbit coupling a gap in r²SCAN is usually too narrow, so it needn't be nearer the real one than the gap without.", "r²SCAN can choose the wrong magnetic order, or give one to a crystal that really has none."], "caution": "Some of these results are doubtful; see the notes after them.", "structure": {"cell": {"a": 12.875, "b": 6.05, "c": 7.683, "beta": 108.34}, "sites": [["Bi", "2a", 0, 0, 0], ["Bi", "4i", 0.3023, 0, 0.1495], ["Bi", "4i", 0.3116, 0, 0.6859], ["Nb", "4h", 0, 0.2326, 0.5], ["O", "4i", 0.008, 0, 0.3144], ["O", "4i", 0.4971, 0, 0.6746], ["O", "8j", 0.1522, 0.2512, 0.082], ["O", "8j", 0.16, 0.2562, 0.5991]], "relaxed_in": "r²SCAN", "before_relaxation": {"source": "a calculated one from the Alexandria database", "space_group": "C2/m", "cell": {"a": 12.913, "b": 6.094, "c": 7.717, "beta": 107.44}, "sites": [["Bi", "2a", 0, 0, 0], ["Bi", "4i", 0.3041, 0, 0.1423], ["Bi", "4i", 0.3091, 0, 0.6764], ["Nb", "4h", 0, 0.2353, 0.5], ["O", "4i", 0.0025, 0, 0.3113], ["O", "4i", 0.4974, 0, 0.6809], ["O", "8j", 0.1539, 0.2511, 0.0775], ["O", "8j", 0.1612, 0.2593, 0.5876]]}}, "values": {"formation_energy_eV_per_atom": -1.8, "energy_above_hull_meV_per_atom": 111, "cohesive_energy_eV_per_atom": 4.87, "band_gap_eV": 0.85, "gap_is_direct": false, "least_direct_gap_eV": 0.97, "density_g_per_cm3": 8.32, "volume_Å3_per_atom": 14.95, "magnetic_order": "antiferromagnetic", "kind_of_order_is_decided_in_this_method": true, "net_moment_μB_per_formula_unit": 0.0, "formation_energy_with_spin_orbit_eV_per_atom": -1.668, "band_gap_with_spin_orbit_eV": 0.75, "dimensions_of_bonding": 3, "is_polar": false, "nearest_neighbours_Å": {"Nb–O": 1.96, "Bi–O": 2.27}, "neighbours": {"Bi1": "6 O (2 at 2.38 and 4 at 2.40 Å) [BiO₆ octahedron, angles 79 to 101°]", "Bi2": "7 O at 2.36 to 2.54 Å", "Bi3": "7 O (2 at 2.27, 3 at 2.42 and 2 at 2.76 Å)", "Nb": "6 O (2 at 1.96, 2 at 2.03 and 2 at 2.11 Å) [NbO₆ octahedron, angles 80 to 94°]", "O1": "2 Nb at 2.03 Å (88° apart) and 1 Bi at 2.38 Å", "O2": "2 Nb at 2.11 Å (100° apart) and 2 Bi at 2.42 and 2.51 Å", "O3": "4 Bi at 2.27 to 2.54 Å", "O4": "1 Nb at 1.96 Å and 3 Bi (1 at 2.36, 1 at 2.42 and 1 at 2.76 Å)"}, "shortest_distances_of_other_pairs_Å": {"Nb–Nb": 2.81, "Bi–Nb": 3.47, "Bi–Bi": 3.6}, "lowest_mixture_of_other_formulas": [{"formula": "Bi4Nb2O11", "space_group": "P-1", "share_of_atoms": 0.597, "formation_energy_eV_per_atom": -2.01, "structure_is_by_analogy": true}, {"formula": "Bi3NbO7", "space_group": "P-1", "share_of_atoms": 0.386, "formation_energy_eV_per_atom": -1.846, "structure_is_by_analogy": true}, {"formula": "Bi", "share_of_atoms": 0.018}], "energy_above_that_mixture_meV_per_atom": 111}, "notes_on_the_results": {"notes": ["Through its 6 O, Bi1 shares edges with 2 Bi, and corners with 8 Bi (Bi–O–Bi 123 to 125°) and 4 Nb. Through its 7 O, Bi2 shares edges with 7 Bi and 2 Nb, and corners with 3 Bi. Through its 7 O, Bi3 shares edges with 6 Bi and 2 Nb, and corners with 3 Bi and 2 Nb. Through its 6 O, Nb shares edges with 4 Bi and 2 Nb, and corners with 4 Bi.", "Spin–orbit coupling changes the gap by at most a third, and on average narrows the direct gaps by under a third of the least one, so the bands are taken not to be inverted by it. Its band edges weren't searched for again with spin–orbit coupling, so its gap with that may be too wide.", "Where a spin is spread over several atoms, as here, the gap in r²SCAN was typically about half of HSE06's in our tests."]}, "run_times": {"relaxation_and_ground_state": ["The learned potential PET-MAD, first guess at the structure, which DFT may not use (19 atoms): 10 s on 4 vCPUs (AMD EPYC).", "r²SCAN single point, 13 runs: from 8 s (19 atoms, 48 k-points, light settings) to 66 s (38 atoms, 108 k-points, spin-polarised) on 4 vCPUs, summing to 5.2 min.", "r²SCAN single point, 6 runs (spin-polarised): from 7 s (19 atoms, 50 k-points, light settings) to 73 s (38 atoms, 108 k-points) on 16 vCPUs (AMD EPYC), summing to 2.1 min.", "r²SCAN single point, 2 runs (38 atoms, 24 k-points, spin-polarised, light settings): 3 s each on one H100 GPU.", "r²SCAN relaxation, 2 runs (spin-polarised): 26 s (19 atoms, 135 k-points, 9 steps) and 75 s (38 atoms, 36 k-points, 7 steps) on 16 vCPUs (AMD EPYC).", "r²SCAN single point with band energies (38 atoms, 108 k-points, bands at 91 k-points, spin-polarised): 5 s on one H100 GPU.", "r²SCAN single point with band energies (38 atoms, 108 k-points, bands at 41 k-points, spin-polarised): 67 s on 16 vCPUs (AMD EPYC).", "r²SCAN single point with band energies (38 atoms, 24 k-points, bands at 11 k-points, spin-polarised): 49 s on 4 vCPUs (AMD EPYC).", "r²SCAN+SOC single point with band energies (38 atoms, 24 k-points, bands at 11 k-points): 22 s on one H100 GPU.", "Together these used 1.7 vCPU-hours and 33 s of an H100."]}}